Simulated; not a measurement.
{"formula": "Ca4Al6PoO12", "space_group": "I-43m", "property": "Bader charges", "method": {"name": "r²SCAN, with Bader's analysis of the density", "program": "our DFT code", "known_error": "In our tests on over 100 crystals, our DFT code's and VASP's mean charges of an element differed by 0.01 e in the median, and by about 0.3 e at most, in perchlorates, where our DFT code's match a calculation with all the electrons."}, "notes": ["A Bader charge is not an oxidation state: in a salt it's usually smaller, and in an alloy it also counts how the atoms share the space.", "Our own script averages the atoms' charges, and gives any maximum of the density on a bond between two like atoms of a non-metal or metalloid to those atoms.", "The values leave out spin–orbit coupling.", "The remaining notes are on the crystal's structure and ground state.", "Nearly all the compounds of Po from which the hull is built are copies of like elements' compounds, so a missing competing phase is likelier than usual.", "Without spin–orbit coupling, the gap in r²SCAN of a compound of Pb, Bi or Po can be far wider than the real one, as it is in PbTe and Bi₂Te₃.", "With spin–orbit coupling a gap in r²SCAN is usually too narrow, so it needn't be nearer the real one than the gap without."], "structure": {"cell": {"a": 9.187}, "sites": [["Ca", "8c", 0.2013, 0.2013, 0.2013], ["Al", "12d", 0.25, 0.5, 0], ["Po", "2a", 0, 0, 0], ["O", "24g", 0.1513, 0.1513, 0.4399]], "relaxed_in": "r²SCAN", "starting_structure": "a guess, made by putting other elements into another crystal's structure, with its cell estimated from like compounds, by learned potentials and a fit to DFT's volumes"}, "values": {"mean_charges_e": {"Ca": 1.6, "Al": 2.57, "Po": -1.45, "O": -1.7}, "mean_basin_volumes_Å3": {"Ca": 14.3, "Al": 3.5, "Po": 73.0, "O": 19.7}}, "ground_state": {"method": "r²SCAN", "program": "our DFT code", "energy_above_hull_meV_per_atom": 0, "magnetic_order": "none"}, "run_times": {"this_property": ["Our DFT code, r²SCAN single point with Bader charges (23 atoms, 5×5×5 k-mesh): 38 s on 4 vCPUs (Intel Xeon)."]}}